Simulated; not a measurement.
{"material": "Cmcm ZrSi₂(010) on R-3m Bi(01-12)", "family": "joints between two conductors", "design": {"substrate": "Bi", "film": "ZrSi2", "fit": 1}, "method": "One abrupt interface between two stoichiometric slabs in vacuum, at 0 K, with the film strained to the substrate. Indices are on the axes of each space group's standard setting. Each crystal was relaxed beforehand in r²SCAN+rVV10 in VASP. The learned potential PET-MAD ranked its faces and endings, and with D3 chose the arrangement, and but for magnetic metals and some other magnets set the film's thinning and inner displacements and each slab's far face, which DFT holds as they are. r²SCAN+rVV10 in our DFT code (PAW, 480 eV, dipole correction) relaxed up to 6 Å on each side of the interface, and the same atoms of each slab alone, for up to three pairs of endings. The values are those of the pair with the highest work of separation less the cost of its two cuts, which is the potential's less what the bare slabs gain in DFT.", "check_against_measurements": {"summary": "The works were compared with published values for 30 pairs. The 6 pairs of solid elements, whose values rest on estimated surface energies, were 0.27 J/m² off (root mean square), but the 24 of a metal on a carbide, nitride or boride, mostly measured as liquid drops and then raised by 28% (the median by which the solid metals' calculated surface energies exceed their liquids' measured surface tensions), were 1.3 J/m² too high on average, and their differences hardly beat predicting none (1.15 against 1.26 J/m²). The work functions of 41 faces, nearly all of elements, were 0.31 eV off, and 0.11 eV too low on average. Works between other compounds, and the distance, are unchecked. About a fifth of the library was added after this comparison: most of its magnets, ordered alloys and semimetals, every crystal of over 24 atoms, and those with Pr, Nd or a noble gas.", "properties": {"work of separation": {"bar": "missed, with an error in a change of 1.18 J/m², against a bar of 0.45 and 1.44 for predicting no change", "least_change_taken_as_resolved": "1.45 J/m²"}, "contact potential": {"bar": "missed, with an error in a change of 0.41 eV, against a bar of 0.30 and 0.82 for predicting no change", "least_change_taken_as_resolved": "0.45 eV"}}}, "warnings": ["So thin a slab of Bi(01-12) tends to pair its four planes into two bilayers, and then lacks the bulk's interior.", "Nothing tests how far the two crystals would react in time, or whether this interface could be grown. Other faces, endings or oxygen contents can give very different values."], "caution": "Some of these results are doubtful; see the notes after them.", "substrate": {"formula": "Bi", "space_group": "R-3m", "lattice_lengths_A": [4.524, 4.524, 12.052], "face": "(01-12)", "cells_in_the_ending": 1, "outer_planes_before_relaxing": "Bi₂, Bi₂ at 3.4 Å", "bare_work_function_eV": 4.07}, "film": {"formula": "ZrSi2", "space_group": "Cmcm", "lattice_lengths_A": [3.682, 14.811, 3.664], "face": "(010)", "cells_in_the_ending": 1, "outer_planes_before_relaxing": "Zr, Si at 0.8 Å, Si at 2.3 Å", "on_the_relaxed_bare_face": "each element's outermost atom lies at a depth of 0.0 Å for Si and 0.7 Å for Zr", "note": "The lattice lengths are the unstrained crystal's, and the bare levels the strained film's.", "bare_work_function_eV": 4.24}, "fit": "8 cells of ZrSi₂(010) on 5 of Bi(01-12), with [10-1] along [4-3-11], in 108.4 Å² and 136 atoms; the film is strained by +2.9% and −2.4% in the plane and −0.1% along its normal", "values": {"work_of_separation_J_per_m2": 1.72, "shortest_distance_across_A": 2.8, "contact_potential_eV": 0.17}, "standard_errors": {}, "definitions": {"work_of_separation_J_per_m2": "The energy to part the interface into two relaxed slabs, with the film still strained.", "shortest_distance_across_A": "The shortest distance between an atom of the substrate and one of the film.", "contact_potential_eV": "The film's work function less the substrate's, on the bare faces that join."}, "search": ["the learned potential PET-MAD, with D3's dispersion, relaxed 30 placings of 3 pairs of endings, and has a work of separation of 1.79 J/m² for this one", "Bi ends, before relaxing and in one cell of its face, in Bi₂, Bi₂ at 3.4 Å", "ZrSi₂ ends, before relaxing and in one cell of its face, in Zr, Si at 0.8 Å, Si at 2.3 Å"], "other_endings": ["in the same DFT with ZrSi₂ ending in Si, Zr at 0.8 Å, Si₂ at 2.9 Å, which ranks 0.63 J/m² behind: contact potential +0.22 eV and work of separation 1.18 J/m², with a bare work function of 4.29 eV for ZrSi₂ and Si–Bi nearest across (its joined cell's furthest atom, of Bi, moved 0.55 Å)", "in the same DFT with ZrSi₂ ending in Si₂, Zr at 2.1 Å, Si at 2.9 Å, which ranks 0.69 J/m² behind: contact potential +1.36 eV and work of separation 1.25 J/m², with a bare work function of 5.43 eV for ZrSi₂ and Si–Bi nearest across (its joined cell's furthest atom, of Bi, moved 0.91 Å)"], "bonding": "shortest distance across 2.80 Å (Si–Bi, the film's atom first); contacts within 1.17 times their covalent radii and 0.7 Å of both atoms' shortest: Si–Bi 1.8 per nm² at 2.80 Å, Zr–Bi 22.1 per nm² at 2.98–3.45 Å", "structure": {"cell_A": [[-9.047, 4.792, 0.0], [-4.524, -9.583, 0.0], [0.0, 0.0, 38.4]], "symbols": "Bi Bi Bi Bi Bi Bi Bi Bi Bi Bi Bi Bi Bi Bi Bi Bi Bi Bi Bi Bi Bi Bi Bi Bi Bi Bi Bi Bi Bi Bi Bi Bi Bi Bi Bi Bi Bi Bi Bi Bi Si Si Zr Si Si Zr Si Si Zr Si Si Zr Si Si Zr Si Si Zr Si Si Zr Si Si Zr Si Si Zr Si Si Zr Si Si Zr Si Si Zr Si Si Zr Si Si Zr Si Si Zr Si Si Zr Si Si Zr Si Si Zr Si Si Zr Si Si Zr Si Si Zr Si Si Zr Si Si Zr Si Si Zr Si Si Zr Si Si Zr Si Si Zr Si Si Zr Si Si Zr Si Si Zr Si Si Zr Si Si Zr", "substrate_atoms": 40, "positions_from_the_learned_potential_A": [[-9.06, -1.76, 6.84], [-6.79, -4.54, 6.9], [-6.79, -4.24, 9.95], [-9.05, -2.18, 9.91], [-4.5, -1.88, 13.59], [-6.78, -4.58, 13.17], [-7.13, -4.63, 16.38], [-8.63, -1.85, 16.37], [-9.06, 3.03, 6.84], [-6.79, 0.26, 6.9], [-6.79, 0.55, 9.95], [-9.05, 2.61, 9.91], [-9.08, -6.59, 13.18], [-6.71, 0.16, 13.2], [-6.95, 0.73, 16.36], [-9.39, 2.52, 16.36], [-4.53, -1.76, 6.84], [-2.27, -4.54, 6.9], [-2.27, -4.24, 9.95], [-4.53, -2.18, 9.91], [-8.99, 3.0, 13.18], [-2.24, -4.59, 13.2], [-11.08, -0.03, 16.41], [-4.48, -2.04, 17.06], [-9.06, -6.56, 6.84], [-2.27, 0.26, 6.9], [-2.27, 0.55, 9.95], [-9.05, -6.97, 9.91], [-4.5, -6.63, 13.17], [-2.27, 0.16, 13.21], [-1.85, 0.56, 16.36], [-8.81, -7.21, 16.34], [-4.53, -6.56, 6.84], [-11.32, -4.54, 6.9], [-11.32, -4.24, 9.95], [-4.53, -6.97, 9.91], [-9.01, -1.85, 13.15], [-11.29, -4.54, 13.62], [-11.28, -4.45, 17.05], [-4.7, -6.47, 16.39], [-2.79, -1.46, 31.56], [-9.57, 2.15, 31.54], [-1.09, -0.86, 29.38], [-2.22, -3.25, 28.66], [-6.18, -8.64, 27.08], [-2.79, -1.45, 26.3], [-3.35, 0.35, 24.17], [-1.09, -0.85, 24.15], [-9.56, 2.12, 22.03], [-2.76, -1.44, 21.29], [-1.09, -0.85, 19.66], [-3.35, 0.31, 19.0], [-7.31, 0.94, 31.56], [-5.05, -0.25, 31.54], [-5.61, 1.54, 29.38], [-6.75, -0.85, 28.66], [-10.7, -6.24, 27.08], [-7.31, 0.95, 26.3], [-7.88, 2.74, 24.17], [-5.61, 1.54, 24.15], [-5.05, -0.24, 22.03], [-7.3, 0.94, 21.13], [-5.61, 1.54, 19.53], [-7.88, 2.77, 18.99], [-12.97, -5.05, 31.56], [-10.7, -6.24, 31.54], [-11.27, -4.45, 29.38], [-7.88, 2.74, 28.66], [-11.83, -2.65, 27.08], [-12.97, -5.04, 26.3], [-4.48, -8.04, 24.17], [-11.27, -4.45, 24.15], [-10.7, -6.25, 22.04], [-13.0, -5.06, 21.29], [-11.27, -4.45, 19.84], [-4.47, -8.07, 18.99], [-5.05, -6.25, 31.56], [-11.83, -2.65, 31.54], [-3.35, -5.65, 29.38], [-4.48, -8.04, 28.66], [-3.92, -3.85, 27.08], [-5.05, -6.24, 26.3], [-5.61, -4.45, 24.17], [-3.35, -5.64, 24.15], [-11.84, -2.64, 22.04], [-5.05, -6.25, 21.14], [-3.35, -5.65, 19.55], [-5.61, -4.42, 19.0], [-8.44, -7.45, 31.56], [-6.18, -8.64, 31.54], [-6.75, -6.85, 29.38], [-3.35, 0.34, 28.66], [-7.31, -5.04, 27.08], [-8.44, -7.44, 26.3], [-9.01, -5.64, 24.17], [-6.75, -6.84, 24.15], [-6.19, -8.61, 22.03], [-8.45, -7.44, 21.13], [-6.74, -6.84, 19.55], [-9.02, -5.62, 18.98], [-9.57, -3.85, 31.56], [-7.31, -5.04, 31.54], [-7.88, -3.25, 29.38], [-9.01, -5.65, 28.66], [-8.44, -1.45, 27.08], [-9.57, -3.85, 26.3], [-10.14, -2.05, 24.17], [-7.88, -3.25, 24.15], [-7.3, -5.07, 22.03], [-9.54, -3.83, 21.28], [-7.88, -3.25, 19.65], [-10.14, -2.09, 19.0], [-10.71, -0.26, 31.56], [-8.44, -1.45, 31.54], [-9.01, 0.34, 29.38], [-10.14, -2.05, 28.66], [-9.57, 2.14, 27.08], [-10.7, -0.25, 26.3], [-2.22, -3.25, 24.17], [-9.01, 0.34, 24.15], [-8.45, -1.42, 22.03], [-10.71, -0.25, 21.14], [-9.01, 0.34, 19.55], [-2.23, -3.22, 19.0], [-6.18, -2.66, 31.56], [-3.92, -3.84, 31.54], [-4.48, -2.05, 29.38], [-5.61, -4.45, 28.66], [-5.05, -0.25, 27.08], [-6.18, -2.65, 26.3], [-6.75, -0.85, 24.17], [-4.48, -2.05, 24.15], [-3.92, -3.86, 22.04], [-6.21, -2.66, 21.28], [-4.49, -2.05, 19.84], [-6.74, -0.88, 18.98]], "relaxed_positions_A": [[-9.06, -1.76, 6.84], [-6.79, -4.54, 6.9], [-6.79, -4.24, 9.95], [-9.05, -2.18, 9.91], [-4.49, -1.86, 13.33], [-6.79, -4.57, 13.17], [-7.09, -4.61, 16.48], [-8.66, -1.88, 16.48], [-9.06, 3.03, 6.84], [-6.79, 0.26, 6.9], [-6.79, 0.55, 9.95], [-9.05, 2.61, 9.91], [-9.03, -6.62, 13.17], [-6.77, 0.19, 13.2], [-6.93, 0.71, 16.45], [-9.38, 2.56, 16.44], [-4.53, -1.76, 6.84], [-2.27, -4.54, 6.9], [-2.27, -4.24, 9.95], [-4.53, -2.18, 9.91], [-9.0, 2.96, 13.16], [-2.26, -4.58, 13.2], [-11.1, 0.01, 16.47], [-4.46, -2.03, 17.02], [-9.06, -6.56, 6.84], [-2.27, 0.26, 6.9], [-2.27, 0.55, 9.95], [-9.05, -6.97, 9.91], [-4.5, -6.63, 13.16], [-2.26, 0.19, 13.19], [-1.86, 0.53, 16.44], [-8.83, -7.2, 16.44], [-4.53, -6.56, 6.84], [-11.32, -4.54, 6.9], [-11.32, -4.24, 9.95], [-4.53, -6.97, 9.91], [-9.02, -1.86, 13.13], [-11.31, -4.57, 13.38], [-11.29, -4.46, 17.02], [-4.66, -6.51, 16.47], [-2.79, -1.46, 31.64], [-9.57, 2.15, 31.61], [-1.09, -0.86, 29.45], [-2.22, -3.25, 28.73], [-6.18, -8.64, 27.16], [-2.79, -1.45, 26.37], [-3.35, 0.35, 24.25], [-1.09, -0.85, 24.22], [-9.57, 2.13, 22.09], [-2.78, -1.44, 21.34], [-1.09, -0.85, 19.72], [-3.35, 0.34, 19.04], [-7.31, 0.94, 31.64], [-5.05, -0.25, 31.61], [-5.62, 1.54, 29.45], [-6.75, -0.85, 28.73], [-10.7, -6.24, 27.16], [-7.31, 0.95, 26.37], [-7.88, 2.74, 24.25], [-5.62, 1.54, 24.22], [-5.05, -0.25, 22.11], [-7.31, 0.95, 21.22], [-5.62, 1.54, 19.62], [-7.88, 2.75, 19.04], [-12.97, -5.05, 31.64], [-10.7, -6.24, 31.61], [-11.27, -4.45, 29.45], [-7.88, 2.74, 28.73], [-11.84, -2.65, 27.16], [-12.97, -5.04, 26.37], [-4.48, -8.04, 24.25], [-11.27, -4.45, 24.22], [-10.7, -6.25, 22.11], [-12.98, -5.05, 21.34], [-11.27, -4.45, 19.82], [-4.48, -8.06, 19.06], [-5.05, -6.25, 31.64], [-11.84, -2.65, 31.61], [-3.35, -5.65, 29.45], [-4.48, -8.04, 28.73], [-3.92, -3.84, 27.16], [-5.05, -6.24, 26.37], [-5.62, -4.44, 24.25], [-3.35, -5.64, 24.22], [-11.84, -2.65, 22.11], [-5.04, -6.24, 21.23], [-3.35, -5.64, 19.63], [-5.61, -4.43, 19.05], [-8.44, -7.45, 31.64], [-6.18, -8.64, 31.61], [-6.75, -6.85, 29.45], [-3.35, 0.34, 28.73], [-7.31, -5.04, 27.16], [-8.44, -7.44, 26.37], [-9.01, -5.64, 24.25], [-6.75, -6.84, 24.22], [-6.18, -8.62, 22.09], [-8.45, -7.44, 21.22], [-6.74, -6.84, 19.63], [-9.0, -5.63, 19.03], [-9.58, -3.85, 31.64], [-7.31, -5.04, 31.61], [-7.88, -3.25, 29.45], [-9.01, -5.65, 28.73], [-8.44, -1.45, 27.16], [-9.57, -3.84, 26.37], [-10.14, -2.05, 24.25], [-7.88, -3.25, 24.22], [-7.31, -5.06, 22.09], [-9.57, -3.84, 21.35], [-7.88, -3.25, 19.74], [-10.14, -2.07, 19.06], [-10.71, -0.26, 31.64], [-8.44, -1.45, 31.61], [-9.01, 0.34, 29.45], [-10.14, -2.05, 28.73], [-9.57, 2.14, 27.16], [-10.7, -0.25, 26.37], [-2.22, -3.25, 24.25], [-9.01, 0.35, 24.22], [-8.45, -1.43, 22.09], [-10.71, -0.25, 21.23], [-9.01, 0.34, 19.63], [-2.23, -3.23, 19.06], [-6.18, -2.66, 31.64], [-3.92, -3.84, 31.61], [-4.48, -2.05, 29.45], [-5.62, -4.45, 28.73], [-5.05, -0.25, 27.16], [-6.18, -2.65, 26.37], [-6.75, -0.85, 24.25], [-4.48, -2.05, 24.22], [-3.92, -3.85, 22.11], [-6.18, -2.65, 21.35], [-4.49, -2.04, 19.81], [-6.75, -0.87, 19.04]], "largest_force_eV_per_A": 0.029}, "notes_on_the_results": {"warnings": ["Bi has few states at its Fermi level, which its faces, strain or doping can therefore move, and it's calculated without spin–orbit coupling.", "Alone, the slab of ZrSi₂ has rearranged, moving an atom of Si by 1.3 Å. Its bare levels are that slab's, and the work is measured against it."]}, "run_times": ["structure search with the learned potential PET-MAD and D3 (136 atoms): 142 s on 16 vCPUs (AMD EPYC).", "r²SCAN+rVV10 relaxation of a slab in our DFT code, 7 runs (40 to 136 atoms): 33 to 277 s each on 16 vCPUs (AMD EPYC).", "r²SCAN+rVV10 single point of a slab in our DFT code, 3 runs (136 atoms): 299 to 493 s each on 60 vCPUs (AMD EPYC, Intel Xeon).", "r²SCAN+rVV10 single point of a slab in our DFT code, 4 runs (40 to 96 atoms): 90 to 394 s each on 16 vCPUs (AMD EPYC, Intel Xeon)."]}